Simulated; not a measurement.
{"formula": "C13H11NNiO6", "space_group": "P-1", "property": "effective masses", "method": {"name": "r²SCAN+rVV10 without spin–orbit coupling or phonons, as the bare bands' conductivity masses, averaged over each edge's carriers at 300 K", "program": "The DFT code and BoltzTraP2 26.3.1"}, "notes": ["A carrier's mass is the harmonic mean over directions.", "The distance to the next band is the least at one k-point, among the states within 0.1 eV of the edge.", "The moments are held in their order, which a real crystal may have lost at 300 K. Another order, even of nearly the same energy, can halve or double a heavy mass.", "Values are capped at 50 mₑ. A heavier mass is only rough, and the interpolation's noise can make it far too light.", "Coordinates of k are in the reciprocal axes of the conventional cell.", "The remaining notes are on the crystal's structure and ground state.", "Without a U, the gap in r²SCAN+rVV10 of a compound with moments on an open d shell can be several times too narrow.", "r²SCAN+rVV10 can choose the wrong magnetic order, or give one to a crystal that really has none."], "caution": "Some of these results are doubtful; see the notes after them.", "values": {"electron_mass_mₑ": 13, "electron_masses_by_direction_mₑ": {"at 21° from the normal to the bc plane": 7.3, "at 7° from [1−1−1]": 13, "at 7° from [01−1]": 49}, "electron_mass_within_layers_mₑ": 13, "electron_density_of_states_mass_mₑ": 9.0, "effective_density_of_conduction_states_at_300_K_per_cm3": 6.7e+20, "conduction_bottom_at": "Γ", "distance_to_the_next_conduction_band_of_its_spin_eV": 0.04, "hole_mass_mₑ": "over 50", "hole_masses_by_direction_mₑ": {"at 10° from [111]": 26, "at 7° from [11−1]": "over 50", "at 25° from a": "over 50"}, "hole_mass_within_layers_mₑ": 38, "hole_density_of_states_mass_mₑ": 17, "effective_density_of_valence_states_at_300_K_per_cm3": 1.7e+21, "valence_top_at": "near k = (0.17, 0.19, −0.37)", "distance_to_the_next_valence_band_of_its_spin_eV": 0.08}, "structure": {"cell": {"a": 6.955, "b": 9.358, "c": 10.19, "alpha": 111.49, "beta": 101.48, "gamma": 95.69}, "sites": [["N", "2i", 0.0016, 0.1838, 0.4177], ["H", "2i", 0.0716, 0.5538, 0.7683], ["H", "2i", 0.0812, 0.4015, 0.964], ["H", "2i", 0.153, 0.822, 0.295], ["H", "2i", 0.2358, 0.9101, 0.9687], ["H", "2i", 0.2664, 0.5684, 0.4039], ["H", "2i", 0.2599, 0.6719, 0.0256], ["H", "2i", 0.2996, 0.8112, 0.6255], ["H", "2i", 0.302, 0.188, 0.4823], ["H", "2i", 0.3112, 0.9131, 0.2486], ["H", "2i", 0.3655, 0.9664, 0.8755], ["H", "2i", 0.4595, 0.6485, 0.7192], ["Ni", "2i", 0.0153, 0.9852, 0.7824], ["C", "2i", 0.0509, 0.4483, 0.671], ["C", "2i", 0.1366, 0.6191, 0.4249], ["C", "2i", 0.1559, 0.7528, 0.549], ["C", "2i", 0.1655, 0.2134, 0.0972], ["C", "2i", 0.1803, 0.2458, 0.5121], ["C", "2i", 0.2121, 0.3757, 0.6424], ["C", "2i", 0.2201, 0.4518, 0.0474], ["C", "2i", 0.2957, 0.3632, 0.1221], ["C", "2i", 0.3206, 0.6006, 0.0808], ["C", "2i", 0.39, 0.182, 0.7991], ["C", "2i", 0.4111, 0.4318, 0.7469], ["C", "2i", 0.4808, 0.4214, 0.2238], ["C", "2i", 0.4949, 0.339, 0.8167], ["O", "2i", 0.0206, 0.1562, 0.9848], ["O", "2i", 0.2024, 0.1598, 0.1947], ["O", "2i", 0.2024, 0.1515, 0.7607], ["O", "2i", 0.2105, 0.9255, 0.3068], ["O", "2i", 0.2449, 0.8974, 0.8714], ["O", "2i", 0.4995, 0.0924, 0.8302]], "relaxed_in": "r²SCAN+rVV10", "starting_structure": "a measured one from the Crystallography Open Database"}, "ground_state": {"method": "r²SCAN+rVV10", "program": "dft", "energy_above_hull_meV_per_atom": 163, "magnetic_order": "antiferromagnetic"}, "notes_on_the_results": {"notes": ["The conduction band comes within 0.02 eV of its bottom at a point near k = (0.01, 0.26, −0.26) too.", "The valence band comes within 0.02 eV of its top at a point near k = (0.01, 0.26, −0.26) too.", "Holes, whose edge lies at a point near k = (0.17, 0.19, −0.37): 26.4 mₑ at 10° from [111], 66 at 7° from [11−1] and 360 at 25° from a, with a harmonic mean of 54. Within the layers the mass runs from 26.7 mₑ at 8° from [111] to 67 at 3° from [11−1], with a harmonic mean of 38.1, or 34.8 with the heavier counted as 50. Their band comes within 0.02 eV of that edge at a point near k = (0.01, 0.26, −0.26), where the gap counts as direct. Their density-of-states mass, with all bands and valleys, is 16.6 mₑ. At the edge's own wavevector, the next band of its spin lies 0.15 eV lower. Among the states within 0.1 eV of the edge, that vertical distance falls to about 0.08 eV.", "HSE06 puts the valence top at Γ, so the holes' masses may differ from these.", "The remaining notes are on the crystal's structure and ground state.", "Its volume ends 5% smaller than in the measured structure from which it began. The calculation leaves out thermal and zero-point expansion."], "on_the_method": {"known_error": "We have no test on magnets or on bands as narrow as its electrons' and holes', whose masses depend strongly on the functional, and whose real carriers often hop as small polarons."}}, "run_times": {"this_property": ["r²SCAN+rVV10 single point with band energies, 5 runs (64 atoms, 80 k-points, spin-polarised): from 85 s (bands at 1 k-point) to 5.3 min (bands at 320 k-points) on 16 vCPUs (AMD EPYC), summing to 19 min.", "BoltzTraP2, band interpolation and Boltzmann transport (64 atoms, 14 bands, 221 irreducible k-points): 4 s on 4 vCPUs (AMD EPYC).", "Together these used 5.0 vCPU-hours."]}}